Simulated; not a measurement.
{"formula": "SrMnSbF", "space_group": "P4/nmm", "property": "band gap and magnetic moments under pressure", "method": {"name": "r²SCAN, from cells of slightly less and more volume with the shape and atoms relaxed, at 0 K", "program": "dft", "known_error": "In our tests of r²SCAN on nine mostly stiff crystals without moments, the gap's dE/d ln V was on average 1.0 eV from the measured one and its dE/dP 7 meV per GPa, though a soft crystal's error per GPa can be many times that, and those tests say nothing of a magnet's slopes."}, "notes": ["The slopes leave out spin–orbit coupling, which can change them.", "The remaining notes are on the crystal's structure and ground state.", "r²SCAN can choose the wrong magnetic order, or give one to a crystal that really has none."], "caution": "Some of these results are doubtful; see the notes after them.", "values": {"gap_slope_with_pressure_meV_per_GPa": -19.4, "gap_slope_with_log_volume_eV": 0.95, "least_direct_gap_slope_with_log_volume_eV": 1.02, "log_moment_slope_with_log_volume": 0.25, "hydrostatic_bulk_modulus_GPa": 49.3}, "structure": {"origin_choice": 2, "cell": {"a": 4.319, "c": 9.483}, "sites": [["Sr", "2c", 0.25, 0.25, 0.3639], ["Mn", "2a", 0.75, 0.25, 0], ["Sb", "2c", 0.25, 0.25, 0.8222], ["F", "2b", 0.75, 0.25, 0.5]], "relaxed_in": "r²SCAN", "starting_structure": "a calculated one from the Materials Project"}, "ground_state": {"method": "r²SCAN", "program": "dft", "energy_above_hull_meV_per_atom": 0, "band_gap_eV": 0.89, "band_gap_with_spin_orbit_eV": 0.8, "magnetic_order": "antiferromagnetic"}, "notes_on_the_results": {"notes": ["With 2% less and more volume (steps of 0.02 in ln V), and the shape and atoms relaxed, in the same magnetic order, the pressure changes by +1.03 and −0.95 GPa, which is a bulk modulus of 49.3 GPa. Each 1% of volume changes a by 0.27% and c by 0.46%.", "The r²SCAN gap changes by −19 meV when squeezed and by +19 meV when stretched, so dE/d ln V is 0.95 eV and dE/dP is −19.4 meV per GPa.", "The least direct gap changes by −20 meV when squeezed and by +20 meV when stretched, so its dE/d ln V is 1.02 eV and its dE/dP is −20.7 meV per GPa.", "The integral of the spin density's size, which is 1.14 μB per atom, changes by −0.51% when squeezed and by +0.49% when stretched, so d ln m/d ln V is 0.25.", "A slope of under 1 eV in the volume is within the method's error, so even its sign is unsure.", "The remaining notes are on the crystal's structure and ground state.", "Without a U, the gap in r²SCAN of a compound with moments on an open d shell can be several times too narrow."]}, "run_times": {"this_property": ["r²SCAN relaxation in a fixed cell, 5 runs (8 atoms, 216 k-points, spin-polarised): from 9 s (2 steps) to 25 s (4 steps) on 16 vCPUs (AMD EPYC), summing to 74 s.", "r²SCAN single point with band energies, 3 runs (8 atoms, 216 k-points, bands at 30 k-points, spin-polarised): 21 s each on 4 vCPUs (AMD EPYC), summing to 63 s.", "Together these used 24 vCPU-minutes."]}}